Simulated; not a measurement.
{"formula": "BaV(AsO4)2", "space_group": "C2/m", "property": "lattice thermal conductivity", "of": {"temperature_K": 300}, "method": {"name": "harmonic phonons by finite displacements in r²SCAN+U", "program": "Our DFT code for the forces and phonopy 4.13 for the interpolation, with our own scripts for the force constants and sums", "known_error": "In our tests of r²SCAN, 11 of 136 crystals with a measured structure had an imaginary mode, and in 7 crystals whose lowest mode was at 20i to 73i cm⁻¹, VASP's lay within 9 cm⁻¹ of it."}, "notes": ["Its magnetic state has less symmetry than its space group, as has any distortion that comes with it, which can split modes, and where it makes two kinds of one named point, the softer is listed.", "Wavevectors q are in the reciprocal axes of the conventional cell.", "The remaining notes are on the crystal's structure and ground state.", "r²SCAN+U can choose the wrong magnetic order, or give one to a crystal that really has none.", "A U can give moments to a compound with one d electron that really has none, as it does the metal SrVO₃, and VO₂, whose ions really pair."], "caution": "Some of these results are doubtful; see the notes after them.", "structure": {"cell": {"a": 8.203, "b": 5.435, "c": 7.796, "beta": 95.17}, "sites": [["Ba", "2a", 0, 0, 0], ["V", "2c", 0, 0, 0.5], ["As", "4i", 0.3732, 0, 0.7], ["O", "4i", 0.2274, 0, 0.5316], ["O", "4i", 0.3124, 0, 0.8973], ["O", "8j", 0.0087, 0.2455, 0.3178]], "relaxed_in": "r²SCAN+U (U = 1 eV on V)", "starting_structure": "a calculated one from the Alexandria database"}, "values": {"conductivity_W_per_m_K": null}, "ground_state": {"method": "r²SCAN+U", "program": "our DFT code", "energy_above_hull_meV_per_atom": 0, "magnetic_order": "antiferromagnetic"}, "notes_on_the_results": {"notes": ["No conductivity was calculated, since the Boltzmann equation needs every phonon to be real.", "There are imaginary modes at 1 of the 8 wavevectors that were calculated. The lowest calculated mode is 15i cm⁻¹ at q = (1, 0, 1/2). It has 73% of its kinetic energy on Ba and 25% on O, and moves the atoms mostly along b. Ba moves furthest. So the crystal would probably distort at 0 K, unless zero-point motion prevents it. Heat can make such a structure stable, which harmonic phonons can't show."]}, "run_times": {"this_property": ["Our DFT code, r²SCAN+U single point, 178 runs (spin-polarised): from 19 s (24 atoms, 72 k-points) to 2.5 min (48 atoms, 36 k-points) on 16 vCPUs, summing to 1.9 h.", "Our DFT code, PBEsol+U single point, 3 runs (24 atoms, spin-polarised): from 9 s (32 k-points) to 22 s (112 k-points) on 16 vCPUs (AMD EPYC), summing to 41 s.", "Our DFT code, PBEsol+U single point, 2 runs (24 atoms, 16 k-points, spin-polarised, light settings): 9 to 16 s each on 4 vCPUs (AMD EPYC).", "Our DFT code, PBEsol+U search for the lowest filling of the orbitals, 2 runs (24 atoms, 8 k-points, spin-polarised, light settings): 9 to 63 s each on 4 vCPUs (AMD EPYC).", "Our DFT code, PBEsol+U relaxation (24 atoms, 32 k-points, spin-polarised, 8 steps): 22 s on 16 vCPUs (AMD EPYC).", "Our DFT code, PBEsol+U single point with band energies, 3 runs (24 atoms, 112 k-points, spin-polarised): from 28 s (bands at 30 k-points) to 54 s (bands at 131 k-points) on 16 vCPUs (AMD EPYC), summing to 1.9 min.", "Our DFT code, PBEsol+U DFPT permittivity and Born charges with their ground state (24 atoms, 72 k-points, further k-points of its own for the field's response, spin-polarised): 95 s on 16 vCPUs (AMD EPYC).", "phonopy, phonon spectrum and thermal properties from given force constants (12 atoms): 14 s on 4 vCPUs (Intel Xeon).", "phonopy, phonon density of states from given force constants (12 atoms): 6 s on 4 vCPUs (Intel Xeon).", "Together these used 32 vCPU-hours."]}}